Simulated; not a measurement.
{"formula": "Rb2FeP2O6", "space_group": "C2/m", "property": "refractive index and optical absorption", "method": {"name": "r²SCAN+U by independent particles, moved to HSE06's gap, without excitons, local fields, phonons or spin–orbit coupling", "program": "dft", "known_error": "We have no test on magnets, and in our tests on 54 other crystals with direct gaps over 1.2 eV, it missed the refractive index measured below the gap by 3% on average."}, "notes": ["In a magnet one shift for all transitions is crude, and those within an ion's own shell, which colour many such crystals, are missing.", "The onsets share the error of HSE06's gap. In our tests on 44 magnetic insulators of 3d metals, HSE06 missed the measured gap, mostly an edge of absorption, by 0.7 eV on average, and was usually too wide.", "The remaining notes are on the crystal's structure and ground state.", "In our tests on oxides, the gap in r²SCAN with a U missed measured ones by 0.5 eV on average, and was about as often too wide as too narrow.", "r²SCAN+U can choose the wrong magnetic order, or give one to a crystal that really has none."], "caution": "The crystal's structure or ground state is in some doubt; see the notes after the results.", "structure": {"cell": {"a": 9.766, "b": 5.778, "c": 6.461, "beta": 122.26}, "sites": [["Rb", "4i", 0.226, 0, 0.6758], ["Fe", "2a", 0, 0, 0], ["P", "4i", 0.4295, 0, 0.2985], ["O", "4i", 0.2512, 0, 0.2256], ["O", "8j", 0.0239, 0.2787, 0.7795]], "relaxed_in": "r²SCAN+U (U = 2.5 eV on Fe)", "starting_structure": "a calculated one from the Alexandria database"}, "values": {"refractive_index_at_long_wavelengths": 1.74, "electronic_permittivity": 3.01, "refractive_index_at_589_nm": 1.76, "refractive_index_at_589_nm_by_polarisation": {"at 16° from c": 1.75, "along b": 1.76, "at 16° from a": 1.76}, "birefringence_at_long_wavelengths": 0.012, "birefringence_at_589_nm": 0.011, "abbe_number": 49, "onset_of_direct_absorption_at_1_per_μm_eV": 4.82, "onset_above_band_gap_eV": 0.66, "onset_of_direct_absorption_at_10_per_μm_eV": 5.7, "direct_absorption_at_589_nm_per_μm": 0, "efficiency_of_an_ideal_solar_cell_0.5_μm_thick_by_direct_absorption_percent": 0.0}, "ground_state": {"method": "r²SCAN+U", "program": "dft", "energy_above_hull_meV_per_atom": 41, "magnetic_order": "antiferromagnetic"}, "notes_on_the_results": {"notes": ["Every transition is moved up by 0.72 eV, which makes the least direct gap 4.17 eV, as in HSE06. That is also its band gap, to within 0.02 eV.", "The transition across r²SCAN+U's least direct gap is forbidden or nearly so: its Kane energy 2|p|²/m is under 0.01 eV. No transition at that point up to 3.0 eV higher has a mean Kane energy of 1 eV.", "Direct absorption that is under 1 per μm, but can still matter in a thick piece, begins at the least direct gap of 4.17 eV.", "Some polarisation reaches 1 per μm at 4.80 eV, and at 5.09 eV all of them do, a spread of 0.29 eV. The first polarisation lies along b and the last at 16° from a, 90° apart. In between, the strongest absorption falls back to 0.11 per μm, at 5.01 eV.", "Up to 11 eV, the mean ε₂, smoothed by 0.1 eV, has 5 peaks, of which the lowest in energy and the most prominent are 0.31 at 5.2 eV, 0.87 at 6.2 eV, 1.9 at 7.6 eV and 2.5 at 8.2 eV.", "The remaining notes are on the crystal's structure and ground state.", "The lowest calculated mixture of competing phases rests on the fitted energy of Fe, with which that metal's compounds are usually off by 0.1 eV for each of its atoms, and seldom by over 0.3. Alloys and other metal-rich compounds of Fe are left out in r²SCAN+U, and one of them might lower the mixture."]}, "run_times": {"this_property": ["HSE06 single point with band energies (22 atoms, 24 k-points, bands at 3 k-points, spin-polarised): 47 s on 16 vCPUs (Intel Xeon).", "r²SCAN+U single point with independent-particle optics (22 atoms, 144 k-points, 157 bands, k·p interpolation between the k-points, spin-polarised): 1.8 min on 16 vCPUs (Intel Xeon).", "r²SCAN+U single point with independent-particle optics (22 atoms, 144 k-points, 1 k-point for the optics, 45 empty bands, spin-polarised): 68 s on 16 vCPUs (Intel Xeon).", "Together these used 60 vCPU-minutes."]}}